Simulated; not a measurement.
{"formula": "SrScNpO6", "space_group": "P-31c", "property": "relaxed structure and formation energy", "method": {"name": "r²SCAN", "program": "dft", "known_error": "On compounds of Pa to Cm in our tests, with or without rVV10, it missed over 50 measured formation enthalpies by 0.07 to 0.08 eV per atom and 147 volumes by 2.2% on average."}, "notes": ["A learned potential took the relaxation's first steps, and DFT finished it. No distortion of lower symmetry was looked for, except any that an order of spins or orbitals brings, so the crystal may be unstable against one.", "The values with spin–orbit coupling rest on a further run, with no atom moved. All the others leave it out. With Pa to Cm we haven't tested the coupling's effect on the formation energy against measurement, and it can differ much between functionals and between programs.", "The hull is built from a list of measured and predicted phases of these elements, in the same method. Most of those were relaxed by a learned potential and then loosely by DFT, which in a few left the potential's cell as it was.", "In our tests the cohesive energies of 22 transition metals missed by 0.4 eV per atom on average, and a compound carries its elements' errors in proportion.", "In our tests the cohesive energies of Th to Cm missed by up to 1 eV per atom.", "Our list of phases has no other structure of this formula, so none was compared.", "Neptunium has no stable isotope, so this crystal is radioactive.", "Where empty 5f levels set the gap, that in r²SCAN can be far narrower than a hybrid functional's, and we haven't tested it against measurement.", "With spin–orbit coupling a gap in r²SCAN is usually too narrow, so it needn't be nearer the real one than the gap without."], "structure": {"cell": {"a": 5.551, "c": 10.326}, "sites": [["Sr", "2b", 0, 0, 0], ["Sc", "2c", "1/3", "2/3", 0.25], ["Np", "2d", "2/3", "1/3", 0.25], ["O", "12i", 0.0127, 0.3777, 0.6458]], "relaxed_in": "r²SCAN", "before_relaxation": {"source": "a calculated one from the Alexandria database", "space_group": "P-31c", "cell": {"a": 5.587, "c": 10.493}, "sites": [["Sr", "2b", 0, 0, 0], ["Sc", "2c", "1/3", "2/3", 0.25], ["Np", "2d", "2/3", "1/3", 0.25], ["O", "12i", 0.0128, 0.3774, 0.6464]]}}, "values": {"formation_energy_eV_per_atom": -3.184, "energy_above_hull_meV_per_atom": 73, "cohesive_energy_eV_per_atom": 6.21, "band_gap_eV": 1.47, "gap_is_direct": true, "least_direct_gap_eV": 1.47, "density_g_per_cm3": 5.61, "volume_Å3_per_atom": 15.31, "magnetic_order": "none", "formation_energy_with_spin_orbit_eV_per_atom": -3.23, "band_gap_with_spin_orbit_eV": 1.2, "least_direct_gap_with_spin_orbit_eV": 1.2, "dimensions_of_bonding": 3, "is_polar": false, "nearest_neighbours_Å": {"Np–O": 2.01, "Sc–O": 2.11, "Sr–O": 2.55}, "neighbours": {"Sr": "6 O at 2.55 Å [SrO₆ octahedron]", "Sc": "6 O at 2.11 Å [ScO₆ octahedron, angles 76 to 96°]", "Np": "6 O at 2.01 Å [NpO₆ octahedron, angles 80 to 94°]", "O": "1 Np at 2.01 Å, 1 Sc at 2.11 Å and 1 Sr at 2.55 Å"}, "shortest_distances_of_other_pairs_Å": {"Sc–Np": 3.2}, "lowest_mixture_of_other_formulas": [{"formula": "SrNpO4", "space_group": "Pbcm", "share_of_atoms": 0.667, "formation_energy_eV_per_atom": -3.276, "structure_is_by_analogy": true}, {"formula": "Sc2O3", "space_group": "Ia-3", "share_of_atoms": 0.278, "formation_energy_eV_per_atom": -3.857, "structure_is_from": "the Materials Project"}, {"formula": "O2", "space_group": "C2/m", "share_of_atoms": 0.056, "formation_energy_eV_per_atom": -0.028, "structure_is_from": "the Materials Project"}], "energy_above_that_mixture_meV_per_atom": 73}, "notes_on_the_results": {"notes": ["Through its 6 O, Sr shares corners with 6 Sc and 6 Np. Through its 6 O, Sc shares edges with 3 Np, and corners with 6 Sr. Through its 6 O, Np shares edges with 3 Sc, and corners with 6 Sr.", "The formation energy is relative to fcc Sr (ferromagnetic in r²SCAN, unlike the real metal; the moments lower that metal by about 8 meV per Sr atom), hcp Sc (ferromagnetic in r²SCAN, unlike the real metal; the moments lower that metal by about 40 meV per Sc atom), α-Np and O₂ molecules.", "No moments survive from a start with parallel spins.", "The band gap is direct, at Γ."]}, "run_times": {"relaxation_and_ground_state": ["The learned potential PET-OMat, first guess at the structure, which DFT may not use (18 atoms): 12 s on 4 vCPUs (Intel Xeon).", "r²SCAN single point, 3 runs (18 atoms): from 8 s (32 k-points) to 27 s (48 k-points, spin-polarised) on 4 vCPUs (AMD EPYC), summing to 50 s.", "r²SCAN single point (18 atoms, 48 k-points, spin-polarised): 26 s on 16 vCPUs (AMD EPYC).", "r²SCAN relaxation (18 atoms, 48 k-points, 5 steps): 43 s on 4 vCPUs (AMD EPYC).", "r²SCAN single point with band energies, 2 runs (18 atoms, 48 k-points): 9 s (bands at 3 k-points) and 14 s (bands at 35 k-points) on 4 vCPUs (AMD EPYC).", "r²SCAN+SOC single point with band energies, 2 runs (18 atoms, 32 k-points): 27 s (bands at 7 k-points) and 2.5 min (with a search for the band edges over many further k-points) on 16 vCPUs (AMD EPYC).", "Together these used 63 vCPU-minutes."]}}